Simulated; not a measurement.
{"formula": "Cs2As2OF10", "space_group": "P2_1/m", "property": "phonon spectrum", "method": {"name": "harmonic phonons by finite displacements in r²SCAN", "program": "Our DFT code for the forces and phonopy 4.13 for the interpolation, with our own scripts for the force constants and sums", "known_error": "In our tests of r²SCAN, 11 of 136 crystals with a measured structure had an imaginary mode, and in 7 crystals whose lowest mode was at 20i to 73i cm⁻¹, VASP's lay within 9 cm⁻¹ of it."}, "notes": ["The force constants are from frozen waves at 8 distinct wavevectors, on a superlattice that is at least 11 Å across.", "The LO–TO splitting is from Born charges and ε∞ found by perturbation theory in our DFT code with r²SCAN.", "The optical frequencies at Γ are without the shift of the longitudinal modes.", "The zone's boundary is listed only where a wave doubles the cell.", "The dispersion's lines are in the reciprocal axes of the conventional cell, and run from Γ up to the wave that doubles the primitive cell. A point with * is interpolated, which is least sure for the lowest branches, and can make a real mode imaginary. At ζ = 0 the longitudinal modes have their shift for that direction.", "A negative frequency is an imaginary one.", "Wavevectors q are in the reciprocal axes of the conventional cell.", "The remaining notes are on the crystal's structure and ground state.", "The gap of a halide in r²SCAN is typically 25 to 35% too narrow, by our tests."], "caution": "Some of these results are doubtful; see the notes after them.", "structure": {"cell": {"a": 5.596, "b": 10.686, "c": 9.134, "beta": 104.79}, "sites": [["Cs", "4f", 0.1812, 0.0138, 0.2536], ["As", "2e", 0.2747, 0.25, 0.6147], ["As", "2e", 0.4885, 0.25, 0.981], ["O", "2e", 0.5037, 0.25, 0.7888], ["F", "2e", 0.0215, 0.25, 0.6923], ["F", "2e", 0.0658, 0.25, 0.4344], ["F", "2e", 0.4872, 0.25, 0.173], ["F", "2e", 0.5115, 0.25, 0.5226], ["F", "4f", 0.2664, 0.0846, 0.6079], ["F", "4f", 0.2623, 0.133, 0.9528], ["F", "4f", 0.2809, 0.6352, 0.9778]], "relaxed_in": "r²SCAN", "starting_structure": "a calculated one from the Materials Project"}, "values": {"has_imaginary_modes": true, "most_imaginary_frequency_cm-1": -21, "most_imaginary_at": "q = (0, 0, 1/2)", "highest_frequency_cm-1": 867, "optical_frequencies_at_gamma_cm-1": [-20, 31, 38, 38, 39, 40, 44, 47, 50, 53, 55, 56, 58, 63, 64, 65, 65, 72, 73, 73, 78, 80, 83, 90, 96, 120, 121, 175, 176, 186, 191, 195, 199, 244, 247, 249, 249, 249, 251, 280, 283, 300, 300, 306, 309, 345, 352, 352, 352, 353, 357, 377, 379, 380, 383, 386, 386, 386, 388, 415, 427, 427, 434, 529, 530, 536, 537, 537, 553, 567, 569, 590, 594, 622, 634, 634, 637, 646, 652, 659, 670, 671, 683, 687, 699, 844, 847], "highest_longitudinal_frequency_at_gamma_cm-1": 867, "frequencies_at_zone_boundary_cm-1": {"q = (0, 0, 1/2)": [-21, 13, 25, 29, 31, 35, 41, 42, 42, 43, 45, 48, 52, 53, 57, 59, 63, 63, 64, 68, 68, 71, 76, 79, 82, 83, 92, 94, 121, 123, 175, 175, 186, 190, 196, 197, 244, 247, 249, 249, 249, 251, 280, 283, 300, 301, 306, 309, 345, 352, 352, 352, 371, 378, 378, 380, 380, 386, 388, 389, 389, 391, 420, 422, 430, 432, 529, 529, 536, 538, 540, 553, 565, 568, 588, 595, 621, 642, 642, 646, 649, 653, 662, 671, 675, 682, 690, 690, 856, 862], "q = (0, 1/2, 0)": [17, 17, 25, 25, 31, 31, 39, 39, 46, 46, 48, 48, 54, 54, 56, 56, 61, 61, 64, 64, 68, 68, 77, 77, 83, 83, 101, 101, 120, 120, 175, 175, 188, 188, 197, 197, 246, 246, 249, 249, 250, 250, 282, 282, 300, 300, 308, 308, 349, 349, 352, 352, 354, 354, 378, 378, 386, 386, 386, 386, 388, 388, 427, 427, 431, 431, 529, 529, 537, 537, 544, 544, 568, 568, 591, 591, 633, 633, 636, 636, 653, 653, 671, 671, 685, 685, 697, 697, 845, 845], "q = (0, 1/2, 1/2)": [19, 19, 27, 27, 32, 32, 40, 40, 45, 45, 53, 53, 56, 56, 58, 58, 60, 60, 64, 64, 69, 69, 75, 75, 79, 79, 93, 93, 121, 121, 175, 175, 188, 188, 196, 196, 246, 246, 249, 249, 250, 250, 282, 282, 300, 300, 308, 308, 349, 349, 352, 352, 369, 369, 378, 378, 383, 383, 387, 387, 391, 391, 424, 424, 429, 429, 528, 528, 539, 539, 544, 544, 566, 566, 590, 590, 630, 630, 645, 645, 656, 656, 672, 672, 674, 674, 689, 689, 856, 856], "q = (1/2, 1/2, 0)": [26, 26, 38, 38, 43, 43, 46, 46, 49, 49, 55, 55, 57, 57, 59, 59, 64, 64, 66, 66, 68, 68, 74, 74, 76, 76, 92, 92, 117, 117, 173, 173, 187, 187, 196, 196, 244, 244, 250, 250, 255, 255, 284, 284, 300, 300, 307, 307, 346, 346, 354, 354, 356, 356, 382, 382, 385, 385, 387, 387, 390, 390, 416, 416, 427, 427, 530, 530, 539, 539, 555, 555, 567, 567, 585, 585, 626, 626, 635, 635, 658, 658, 669, 669, 674, 674, 706, 706, 844, 844], "q = (1/2, 0, 1/2)": [26, 33, 35, 36, 37, 41, 42, 46, 46, 49, 51, 54, 54, 54, 58, 59, 61, 62, 68, 70, 70, 71, 73, 76, 81, 83, 91, 96, 116, 118, 173, 173, 186, 189, 195, 195, 243, 246, 249, 251, 255, 255, 283, 285, 299, 301, 307, 308, 342, 349, 353, 355, 356, 360, 379, 383, 383, 384, 385, 389, 389, 394, 414, 418, 426, 427, 530, 530, 539, 540, 543, 561, 562, 569, 590, 591, 625, 628, 634, 636, 646, 657, 668, 671, 671, 678, 701, 718, 843, 845], "q = (1/2, 0, 0)": [27, 31, 34, 35, 35, 38, 44, 45, 49, 50, 52, 52, 54, 55, 57, 58, 62, 64, 68, 69, 71, 72, 74, 77, 77, 79, 91, 96, 116, 118, 173, 173, 186, 189, 195, 196, 242, 247, 249, 251, 255, 255, 282, 285, 299, 300, 306, 308, 342, 349, 353, 356, 356, 357, 380, 381, 384, 386, 386, 387, 390, 391, 413, 418, 425, 428, 529, 531, 538, 540, 543, 566, 568, 568, 585, 586, 624, 629, 635, 635, 646, 657, 668, 670, 671, 681, 704, 711, 844, 844], "q = (1/2, 1/2, 1/2)": [33, 33, 39, 39, 42, 42, 44, 44, 51, 51, 53, 53, 54, 54, 62, 62, 62, 62, 67, 67, 70, 70, 73, 73, 77, 77, 92, 92, 117, 117, 173, 173, 187, 187, 195, 195, 244, 244, 250, 250, 255, 255, 284, 284, 300, 300, 307, 307, 346, 346, 353, 353, 358, 358, 381, 381, 384, 384, 387, 387, 391, 391, 416, 416, 427, 427, 530, 530, 539, 539, 555, 555, 562, 562, 590, 590, 627, 627, 635, 635, 658, 658, 670, 670, 671, 671, 708, 708, 844, 844]}, "dispersion_cm-1": {"(ζ, 0, 0)": {"ζ = 0": [-20, 0, 0, 0, 31, 38, 38, 39, 40, 44, 47, 51, 53, 55, 56, 58, 64, 65, 65, 69, 73, 73, 78, 80, 83, 89, 90, 96, 120, 121, 175, 176, 186, 191, 195, 199, 244, 247, 249, 249, 249, 251, 280, 286, 300, 300, 306, 309, 346, 352, 352, 353, 356, 357, 377, 380, 381, 383, 386, 387, 388, 394, 415, 427, 427, 434, 529, 534, 536, 537, 538, 553, 567, 569, 590, 597, 622, 635, 635, 637, 646, 652, 665, 670, 680, 683, 699, 714, 847, 847], "ζ = 1/4*": [13, 15, 20, 28, 38, 38, 41, 43, 45, 48, 50, 50, 52, 55, 57, 59, 62, 63, 68, 68, 71, 72, 75, 79, 81, 84, 91, 96, 118, 119, 174, 174, 186, 190, 195, 198, 243, 247, 249, 251, 252, 252, 282, 286, 299, 300, 306, 309, 344, 350, 352, 354, 357, 357, 380, 381, 382, 384, 386, 388, 388, 393, 414, 422, 426, 431, 529, 533, 537, 539, 540, 560, 566, 568, 588, 592, 622, 634, 634, 635, 649, 652, 670, 672, 679, 683, 693, 714, 845, 846], "ζ = 1/2": [27, 31, 34, 35, 35, 38, 44, 45, 49, 50, 52, 52, 54, 55, 57, 58, 62, 64, 68, 69, 71, 72, 74, 77, 77, 79, 91, 96, 116, 118, 173, 173, 186, 189, 195, 196, 242, 247, 249, 251, 255, 255, 282, 285, 299, 300, 306, 308, 342, 349, 353, 356, 356, 357, 380, 381, 384, 386, 386, 387, 390, 391, 413, 418, 425, 428, 529, 531, 538, 540, 543, 566, 568, 568, 585, 586, 624, 629, 635, 635, 646, 657, 668, 670, 671, 681, 704, 711, 844, 844]}, "(0, ζ, 0)": {"ζ = 0": [-20, 0, 0, 0, 31, 38, 39, 40, 42, 44, 47, 50, 54, 55, 56, 58, 63, 64, 65, 71, 72, 73, 73, 78, 83, 86, 90, 106, 120, 121, 175, 176, 186, 191, 195, 199, 244, 247, 249, 249, 249, 251, 280, 283, 300, 300, 306, 309, 345, 352, 352, 353, 353, 357, 377, 379, 382, 386, 386, 387, 388, 389, 427, 427, 428, 433, 529, 530, 536, 537, 537, 553, 567, 569, 590, 594, 630, 634, 635, 637, 646, 659, 670, 671, 683, 687, 696, 699, 844, 847], "ζ = 1/4*": [5, 10, 15, 21, 26, 35, 39, 40, 42, 45, 47, 51, 54, 54, 58, 59, 62, 62, 63, 69, 69, 71, 75, 75, 84, 84, 94, 105, 120, 121, 175, 176, 187, 190, 195, 198, 245, 247, 249, 249, 250, 250, 281, 283, 300, 300, 307, 309, 346, 351, 352, 352, 353, 356, 377, 378, 383, 386, 386, 387, 388, 389, 427, 427, 429, 433, 529, 529, 537, 537, 539, 550, 567, 569, 590, 593, 631, 633, 635, 637, 648, 657, 670, 671, 683, 687, 696, 699, 844, 846], "ζ = 1/2": [17, 17, 25, 25, 31, 31, 39, 39, 46, 46, 48, 48, 54, 54, 56, 56, 61, 61, 64, 64, 68, 68, 77, 77, 83, 83, 101, 101, 120, 120, 175, 175, 188, 188, 197, 197, 246, 246, 249, 249, 250, 250, 282, 282, 300, 300, 308, 308, 349, 349, 352, 352, 354, 354, 378, 378, 386, 386, 386, 386, 388, 388, 427, 427, 431, 431, 529, 529, 537, 537, 544, 544, 568, 568, 591, 591, 633, 633, 636, 636, 653, 653, 671, 671, 685, 685, 697, 697, 845, 845]}, "(0, 0, ζ)": {"ζ = 0": [-20, 0, 0, 0, 31, 38, 38, 39, 40, 44, 47, 50, 53, 55, 56, 58, 64, 65, 65, 65, 73, 73, 77, 80, 83, 88, 90, 96, 120, 121, 175, 176, 186, 191, 195, 199, 244, 247, 249, 249, 249, 251, 280, 283, 300, 301, 306, 309, 346, 352, 352, 353, 357, 377, 378, 380, 383, 384, 386, 387, 388, 402, 415, 427, 427, 434, 529, 530, 536, 537, 537, 553, 569, 570, 590, 594, 622, 635, 637, 646, 649, 652, 663, 670, 674, 683, 690, 699, 847, 867], "ζ = 1/4*": [-21, 9, 15, 24, 30, 36, 38, 41, 42, 43, 47, 49, 53, 54, 57, 57, 64, 64, 65, 67, 70, 72, 75, 81, 83, 85, 91, 95, 120, 122, 175, 176, 186, 191, 195, 198, 244, 247, 249, 249, 249, 251, 280, 283, 300, 301, 306, 309, 345, 352, 352, 353, 364, 377, 378, 380, 381, 385, 386, 388, 389, 398, 417, 425, 428, 433, 529, 529, 536, 537, 539, 553, 567, 568, 589, 594, 622, 639, 639, 646, 648, 652, 663, 671, 675, 682, 690, 695, 851, 865], "ζ = 1/2": [-21, 13, 25, 29, 31, 35, 41, 42, 42, 43, 45, 48, 52, 53, 57, 59, 63, 63, 64, 68, 68, 71, 76, 79, 82, 83, 92, 94, 121, 123, 175, 175, 186, 190, 196, 197, 244, 247, 249, 249, 249, 251, 280, 283, 300, 301, 306, 309, 345, 352, 352, 352, 371, 378, 378, 380, 380, 386, 388, 389, 389, 391, 420, 422, 430, 432, 529, 529, 536, 538, 540, 553, 565, 568, 588, 595, 621, 642, 642, 646, 649, 653, 662, 671, 675, 682, 690, 690, 856, 862]}}, "density_of_states": {"bin_width_cm-1": 50, "percent_of_modes": [11, 19, 2, 7, 4, 6, 5, 14, 4, 0, 6, 5, 5, 7, 1, 0, 2, 1], "percent_imaginary": 0.2}, "mean_frequency_cm-1": null, "zero_point_energy_meV_per_atom": null, "vibrational_entropy_J_per_K_mol_atoms": null, "isochoric_heat_capacity_J_per_K_mol_atoms": null}, "ground_state": {"method": "r²SCAN", "program": "our DFT code", "energy_above_hull_meV_per_atom": 3, "magnetic_order": "none"}, "notes_on_the_results": {"notes": ["There are imaginary modes at 2 of the 8 wavevectors that were calculated. The lowest calculated mode is 21i cm⁻¹ at q = (0, 0, 1/2). It has 93% of its kinetic energy on F. F moves furthest. So the crystal would probably distort at 0 K, unless zero-point motion prevents it. Heat can make such a structure stable, which harmonic phonons can't show.", "The sums over the modes don't count as values, since they need every mode to be real. With every imaginary mode, which is 0.2% of all, taken as a real one of the same size, the sums over the zone give a mean frequency of 314 cm⁻¹, a zero-point energy of 58.4 meV per atom, and at 298 K an entropy of 27.9 and a heat capacity of 19.7 J/(K·mol of atoms). The lowest gap in the spectrum runs from 106 to 116 cm⁻¹."]}, "run_times": {"this_property": ["Our DFT code, r²SCAN single point (30 atoms, 32 k-points): 55 s on 4 vCPUs (Intel Xeon).", "Our DFT code, r²SCAN single point, 222 runs: from 7 s (30 atoms, 32 k-points) to 2.1 min (60 atoms, 16 k-points) on 16 vCPUs, summing to 2.2 h.", "Our DFT code, r²SCAN DFPT permittivity and Born charges with their ground state (30 atoms, 24 k-points, further k-points of its own for the field's response): 38 s on 16 vCPUs (Intel Xeon).", "phonopy, phonon spectrum and thermal properties from given force constants (30 atoms): 10 s on 4 vCPUs (AMD EPYC).", "phonopy, phonon density of states from given force constants (30 atoms): 4 s on 4 vCPUs (AMD EPYC).", "phonopy, phonon dispersion from given force constants (30 atoms): 2 s on 4 vCPUs (AMD EPYC).", "Together these used 35 vCPU-hours."]}}